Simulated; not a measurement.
{"formula": "Mg2OSe", "space_group": "Pmmn", "property": "point defect", "of": {"defect": "interstitial H"}, "method": {"name": "r²SCAN supercell at one k-point, searched from several starting structures in PBEsol, corrected for its size, and set against HSE06's band edges", "program": "VASP 6.6.1, with our DFT code for the band edges and the permittivity, and pydefect 0.10.1 for the correction", "known_error": "Hydrogen's levels were 0.07 eV from measured ones on average in eight semiconductors, though in wide gaps it came out deep where a shallow state is also seen; formation energies were 0.5 eV off for Schottky and Frenkel pairs, nearly all in halides, and a like calculation of neutral oxygen vacancies was 0.8 eV off."}, "notes": ["Charges from +1 to −1 were calculated, in a supercell of 64 atoms whose images lie 10.9 Å apart. There, at one mean-value k-point, away from Γ, VASP relaxed eleven defect structures with PBEsol, and then, with r²SCAN, the best at each charge that the defect held. A relaxation stops, often at its first step in the second functional, once it is predicted to gain under 4 meV more in the first or 8 meV in the second, and that gain is counted. One that runs out of steps may have up to 50 meV left. The size correction (after Kumagai and Oba) uses a static permittivity of 12.6 to 15.2 by axis.", "Aligned by the mean electrostatic potential, HSE06's valence-band top lies 0.36 eV below r²SCAN's, and its conduction-band bottom 0.12 eV below r²SCAN's, whose gap is 3.33 eV with the supercell's settings. Unless it is said below, a deep level stays put while those edges move, so its depth changes by that edge's shift.", "H₂ is taken as no richer than at 1000 K and 1 bar, and all else is at 0 K. Steam and hydrogen's other gaseous compounds are counted only as solids at 0 K, so in a crystal that hydrogen reduces easily the true formation energy is higher.", "Only its likeliest places were calculated, so a lower one may have been missed. Only the nearest neighbours are listed, so longer bonds may be left out. HSE06 often makes so wide a gap too narrow, by a few tenths of an eV or, in the widest, by over 2 eV, so levels may lie further from one edge or both than is given, and one just inside the true gap may be missed. The edges' error also passes into the formation energies of charged states, and of those with a shallow or localised carrier.", "The remaining notes are on the crystal's structure and ground state.", "The gap in r²SCAN is typically 20 to 30% too narrow, by our tests."], "structure": {"origin_choice": 2, "cell": {"a": 3.684, "b": 4.047, "c": 8.092}, "sites": [["Mg", "2a", 0.25, 0.25, 0.1697], ["Mg", "2b", 0.25, 0.75, 0.4538], ["O", "2a", 0.25, 0.25, 0.4237], ["Se", "2a", 0.25, 0.25, 0.8339]], "relaxed_in": "r²SCAN", "starting_structure": "a calculated one from the Alexandria database"}, "values": {"host_band_gap_eV": 3.57, "stable_charges": [1, -1], "transition_levels": [{"charges": "+1/-1", "above_valence_band_eV": 2.17, "below_conduction_band_eV": 1.4}], "formation_energy_with_fermi_level_at_valence_band_top_eV": {"+1": 0.62, "0": 3.23, "-1": 4.97}, "formation_energy_with_fermi_level_in_mid_gap_eV": 2.41, "growth_for_these_energies": {"favours_the_defect": "most", "chemical_potentials_from_elements_at_0_K_eV": {"H": -0.71}, "in_equilibrium_with": ["H₂ gas at 1000 K and 1 bar"]}, "capture_of_a_carrier": {"charge_before": 0, "captures": "electron", "zero_phonon_line_eV": 1.84, "relaxation_energy_eV": 1.26, "mean_phonon_energy_meV": 34, "huang_rhys_factor": 36.5, "classical_barrier_to_nonradiative_capture_eV": 0.07, "emission_peak_if_radiative_eV": null, "emission_width_at_300_K_eV": null}}, "ground_state": {"method": "r²SCAN", "program": "our DFT code", "energy_above_hull_meV_per_atom": 71, "magnetic_order": "none"}, "notes_on_the_results": {"notes": ["The level (+1/−1) takes more than one electron at once (negative U), and there the charge 0 lies 0.44 eV higher.", "At a charge of +1, it has 1 O at 1.00 Å. At a charge of −1, it has 3 Mg at 1.82 to 1.86 Å.", "At a charge of 0 the defect can capture an electron from the conduction-band bottom, which frees 1.84 eV. The atoms then move, by 3.6 amu^½ Å in mass-weighted distance, and give 1.26 eV to phonons, so the emission peaks at 0.58 eV. Of that relaxation, 0.26 eV is the correction for the cell's size, mostly for the ions' polarisation beyond it. The motion and its forces are only those within the cell. By the forces that set off that motion, the phonons' mean energy is 34 meV, and so the Huang–Rhys factor is 37. That makes the band 0.49 eV wide at half its height in the cold, and 0.64 eV at 300 K. The two states' parabolas cross 0.07 eV up, which is the classical barrier to capture without light. Any error in HSE06's gap passes into these energies. This capture is at the level (0/−1), 1.73 eV above the valence-band top and 1.84 eV below the conduction-band bottom. That isn't among the levels above, since the state at a charge of 0 misses being stable by 0.44 eV where it comes nearest. In that state, with one unpaired electron and 81% of the atoms' spin on one H and two Se, it has 3 Mg at 1.96 to 2.37 Å and 2 Se at 2.25 to 2.32 Å. Stiff modes rule the phonons' mean energy, so the Huang–Rhys factor is a lower bound. By these energies so much of what the capture frees goes to phonons that it would hardly give light, so its peak and width are only for information. In our tests in GaN, this method's emission peaks were 0.15 to 0.9 eV too low."]}, "run_times": {"this_property": ["Our DFT code, r²SCAN single point (8 atoms, 72 k-points): 5 s on 4 vCPUs (Intel Xeon 6975P-C).", "Our DFT code, HSE06 single point with band energies (8 atoms, 75 k-points, bands at 3 k-points): 28 s on 16 vCPUs (Intel Xeon).", "Our DFT code, r²SCAN single point with band energies (8 atoms, 160 k-points, bands at 4 k-points): 5 s on 4 vCPUs (AMD EPYC 9R45).", "Our DFT code, r²SCAN DFPT Γ-point phonons, permittivity and Born charges with their ground state (8 atoms, 72 k-points, 500-point k-mesh for the density and further k-points of its own for the field's response): 26 s on 16 vCPUs (AMD EPYC).", "pydefect, finite-size charge corrections, 13 runs: 2 to 3 s each on 4 vCPUs (AMD EPYC), summing to 32 s.", "Its runs, timed or not, include those on the perfect crystal, and any on an element, but not those behind its hull of competing phases."]}}